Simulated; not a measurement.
{"formula": "CuAuZn4", "space_group": "C2/m", "property": "optical response and colour of a metal", "method": {"name": "r²SCAN", "program": "dft", "known_error": "In our tests on 21 metals, its reflectance near 633 nm missed the measured one by 4 percentage points in the median, but by 19 to 28 in copper, TiN and AuAl₂, and in an earlier test by 38 in VN."}, "notes": ["The spectrum is that of independent particles, without local fields or spin–orbit coupling. The free electrons' damping isn't calculated, but taken as 0.1 eV. The transitions between bands are smeared by 0.1 eV, and their lifetimes, which would smooth peaks and dips, are left out.", "A reflectance is a flat surface's at normal incidence, and the colour is that of its mirror reflection in daylight. They and ε are means over polarisations. The film is free-standing and has that mean ε, and the sunlight is AM1.5G. The sphere is far smaller than the wavelength, and a value for a range is a mean over photon energy.", "The lowest plasmon is taken as the first energy at which ε₁ rises through zero with an ε₂ under 2, or under 5 if that zero is sharp. The strongest peak of energy loss can lie far higher. Over 8 eV ε₁ often grazes zero, so the plasmon can be many eV wide, and another zero could have counted. Its energy hasn't been tested against measurement."], "structure": {"cell": {"a": 5.16, "b": 7.083, "c": 5.37, "beta": 112.34}, "sites": [["Cu", "2a", 0, 0, 0], ["Au", "2d", 0, 0.5, 0.5], ["Zn", "8j", 0.2472, 0.3093, 0.2333]], "relaxed_in": "r²SCAN", "starting_structure": "a calculated one from the Alexandria database"}, "values": {"unscreened_plasma_energy_of_free_electrons_eV": 8.3, "least_unscreened_plasma_energy_over_polarisations_eV": 7.82, "polarisation_of_plasmon_and_onset": "none, as they are those of the mean ε", "lowest_plasmon_eV": 11.62, "interband_onset_eV": null, "reflectance_percent": {"450 nm": 63, "550 nm": 78, "633 nm": 84, "650 nm": 85}, "permittivity_at_633_nm": {"ε1": -22, "ε2": 11}, "interband_ε2": {"0.5 eV": 86, "0.75 eV": 40, "1 eV": 29, "1.25 eV": 23, "1.5 eV": 21, "2 eV": 10, "3 eV": 9.4, "5 eV": 3.9}, "plasmonic_quality_−ε1/ε2_at_633_nm": 2.0, "colour_CIELAB": {"L*": 91, "a*": -1, "b*": 11, "C*": 11}, "sunlight_absorbed_by_an_opaque_piece_percent": 18, "daylight_through_a_10_nm_film_percent": 30, "width_of_hyperbolic_range_eV": 0.0, "absorption_of_a_small_sphere_in_water_um2_per_um3": {"400 to 700 nm": 17, "700 to 1350 nm": 1.7}, "mean_interband_ε2_from_800_to_2500_nm": 34}, "ground_state": {"method": "r²SCAN", "program": "dft", "energy_above_hull_meV_per_atom": 80, "magnetic_order": "none"}, "notes_on_the_results": {"notes": ["The free electrons' plasma energy is 8.30 eV (8.6 at 23° from a, 8.4 along b and 7.8 at 45° from c). With the transitions between bands, the lowest plasmon lies at 11.62 eV, where the mean ε₁ rises through zero and ε₂, with the free electrons' part, is 1.4.", "Up to 8 eV, the mean ε₂ of the transitions between bands has a local peak of 10 at 3.3 eV. It is already over 1 at 0.3 eV, the lowest energy that is looked at, so no onset is given. A clear window, in which it stays under 1 just above the plasmon, is looked for only where the plasmon lies under 5 eV.", "At 633 nm, depending on the polarisation, the reflectance runs from 81 to 85%, a contrast of 4 points.", "The absorption of a small sphere of it in water has no strong, clear peak between 0.5 and 5 eV, but rises to 137 μm² per μm³ by 5 eV. The sphere's plasmon needs ε₁ near −3.5 and a small ε₂."]}, "run_times": {"this_property": ["r²SCAN single point with independent-particle optics (6 atoms, 672 k-points, 336-point k-mesh for the optics, 74 bands, k·p interpolation between the k-points): 2.8 min on 4 vCPUs (AMD EPYC)."]}}